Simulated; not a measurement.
{"formula": "Ba2RhPt3Ge4", "space_group": "P-4m2", "property": "optical response and colour of a metal", "method": {"name": "r²SCAN", "program": "dft", "known_error": "In our tests on 21 metals, its reflectance near 633 nm missed the measured one by 4 percentage points in the median, but by 19 to 28 in copper, TiN and AuAl₂, and in an earlier test by 38 in VN."}, "notes": ["The spectrum is that of independent particles, without local fields or spin–orbit coupling. The free electrons' damping isn't calculated, but taken as 0.1 eV. The transitions between bands are smeared by 0.1 eV, and their lifetimes, which would smooth peaks and dips, are left out.", "A reflectance is a flat surface's at normal incidence, and the colour is that of its mirror reflection in daylight. They and ε are means over polarisations. The film is free-standing and has that mean ε, and the sunlight is AM1.5G. The sphere is far smaller than the wavelength, and a value for a range is a mean over photon energy.", "The lowest plasmon is taken as the first energy at which ε₁ rises through zero with an ε₂ under 2, or under 5 if that zero is sharp. The strongest peak of energy loss can lie far higher. Over 8 eV ε₁ often grazes zero, so the plasmon can be many eV wide, and another zero could have counted. Its energy hasn't been tested against measurement."], "values": {"unscreened_plasma_energy_of_free_electrons_eV": 4.1, "least_unscreened_plasma_energy_over_polarisations_eV": 2.33, "polarisation_of_plasmon_and_onset": "across c", "lowest_plasmon_eV": 12.48, "interband_onset_eV": null, "reflectance_percent": {"450 nm": 44, "550 nm": 50, "633 nm": 61, "650 nm": 62}, "permittivity_at_633_nm": {"ε1": -7.7, "ε2": 13}, "interband_ε2": {"0.5 eV": 43, "0.75 eV": 37, "1 eV": 40, "1.25 eV": 26, "1.5 eV": 24, "2 eV": 12, "3 eV": 6.9, "5 eV": 6.7}, "plasmonic_quality_−ε1/ε2_at_633_nm": 0.59, "colour_CIELAB": {"L*": 77, "a*": 5, "b*": 9, "C*": 10}, "sunlight_absorbed_by_an_opaque_piece_percent": 41, "daylight_through_a_10_nm_film_percent": 38, "width_of_hyperbolic_range_eV": 0.0, "absorption_of_a_small_sphere_in_water_um2_per_um3": {"400 to 700 nm": 26, "700 to 1350 nm": 5.3}, "mean_interband_ε2_from_800_to_2500_nm": 33}, "structure": {"cell": {"a": 4.461, "c": 10.408}, "sites": [["Ba", "2g", 0, 0.5, 0.2537], ["Rh", "1a", 0, 0, 0], ["Pt", "1b", 0.5, 0.5, 0], ["Pt", "2g", 0, 0.5, 0.6185], ["Ge", "1c", 0.5, 0.5, 0.5], ["Ge", "1d", 0, 0, 0.5], ["Ge", "2g", 0, 0.5, 0.8825]], "relaxed_in": "r²SCAN", "starting_structure": "a calculated one from the Alexandria database"}, "ground_state": {"method": "r²SCAN", "program": "dft", "energy_above_hull_meV_per_atom": 59, "magnetic_order": "none"}, "notes_on_the_results": {"notes": ["The free electrons' plasma energy is 4.10 eV (4.7 across c and 2.3 along c). The plasmon is given for light polarised across c, where the crystal conducts best. That polarisation's ε₁ first rises through zero at 3.26 eV, but with an ε₂ of 7.4 that is too damped to count as a plasmon. The lowest zero that is sharp, or has little loss, is the plasmon at 12.48 eV.", "Up to 8 eV, the mean ε₂ of the transitions between bands has a local peak of 7.6 at 5.5 eV. For light polarised across c, the ε₂ of the transitions between bands is already over 1 at 0.3 eV, the lowest energy that is looked at, so no onset is given. A clear window, in which it stays under 1 just above the plasmon, is looked for only where the plasmon lies under 5 eV.", "At 633 nm, depending on the polarisation, it reflects 58% across c and 66% along c, a contrast of 8 points.", "The absorption of a small sphere of it in water has no strong, clear peak between 0.5 and 5 eV. The sphere's plasmon needs ε₁ near −3.5 and a small ε₂.", "From 7.10 eV to 8 eV, the highest that is looked at, ε₁ is negative for one polarisation and positive for another, and that is the widest of several such stretches. But to count as hyperbolic it has to be larger in size than ε₂ in both, and no such range is 0.05 eV wide. Within that stretch it comes nearest at 7.95 eV, where ε is −0.49 + 5.5i across c and 0.48 + 5.2i along c."]}, "run_times": {"this_property": ["r²SCAN single point with independent-particle optics (10 atoms, 294 k-points, 147-point k-mesh for the optics, 168 bands, k·p interpolation between the k-points): 2.1 min on 4 vCPUs (AMD EPYC)."]}}